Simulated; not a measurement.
{"formula": "LiRhO2", "space_group": "Fd-3m", "property": "Seebeck coefficient against doping and temperature", "of": {"carriers": "holes"}, "method": {"name": "Boltzmann equation at a constant relaxation time, on HSE06's bands with spin–orbit coupling, as our own script fitted them to its levels and r²SCAN's", "program": "The DFT code and BoltzTraP2 26.3.1", "known_error": "In our only tests with gaps over 1 eV in r²SCAN, on three oxides and TiCoSb, whose gaps reach 2.2 eV, it fell short of all 14 measured coefficients, typically by a third."}, "notes": ["BoltzTraP2 interpolated the bands from 48 k-points that symmetry leaves distinct, and misses further points near the edges by about 1 meV.", "Each mass is that of one parabolic band with as many holes and the same conductivity or Seebeck coefficient.", "While one sign of carrier conducts, the coefficient depends on how the relaxation time changes with energy, and not on its length. The second set of values has scattering in proportion to the density of states, which in doped crystals missed measurements by more, nearly always falling short, and sometimes had the wrong sign.", "Doping only moves the Fermi level in the static crystal's bands, which is crude at 10²¹ per cm³. Phonon drag and polarons are left out, and whether the crystal can be so doped or so heated isn't calculated.", "The remaining notes are on the crystal's structure and ground state.", "A real form can lie above another if it is made at high pressure or temperature. DFT can also misrank two forms, as r²SCAN puts rutile above anatase, and hcp Co above bcc.", "In our tests on compounds of Rh, Ir, Pd, Pt or Au with oxygen or a halogen, the gap in r²SCAN was typically 30 to 50% narrower than HSE06's, which may itself be too wide."], "caution": "Some of these results are doubtful; see the notes after them.", "values": {"net_doping_per_cm3": [1e+18, 1e+19, 1e+20, 1e+21], "seebeck_coefficient_microvolt_per_K": {"300 K": [791, 593, 395, 205], "600 K": [879, 681, 483, 287], "900 K": [917, 719, 520, 322]}, "seebeck_coefficient_with_scattering_by_density_of_states_microvolt_per_K": {"300 K": [726, 527, 330, 141], "600 K": [837, 639, 441, 248], "900 K": [902, 704, 506, 311]}, "conductivity_over_relaxation_time_1e18_per_ohm_m_s": {"300 K": [0.0056, 0.056, 0.56, 5.1], "600 K": [0.0035, 0.035, 0.34, 3.3], "900 K": [0.0027, 0.027, 0.27, 2.6]}, "fermi_level_below_the_valence_band_top_eV": {"300 K": [-0.18, -0.12, -0.06, 0.0], "600 K": [-0.43, -0.31, -0.19, -0.06], "900 K": [-0.69, -0.51, -0.33, -0.15]}, "conductivity_mass_in_electron_masses": {"300 K": [5.0, 5.0, 5.0, 5.5], "600 K": [8.1, 8.1, 8.2, 8.5], "900 K": [10, 10, 10, 11]}, "seebeck_mass_in_electron_masses": {"300 K": [10, 10, 10, 10], "600 K": [9.9, 9.9, 9.9, 9.9], "900 K": [8.8, 8.8, 8.8, 8.8]}, "highest_power_factor_over_relaxation_time_1e10_W_per_m_K2_s": {"300 K": 21, "600 K": 27, "900 K": 27}, "doping_at_that_power_factor_per_cm3": {"300 K": 1e+21, "600 K": 1e+21, "900 K": 1e+21}, "seebeck_coefficient_at_that_power_factor_microvolt_per_K": {"300 K": 205, "600 K": 287, "900 K": 322}, "gap_of_these_bands_eV": 3.38}, "structure": {"origin_choice": 2, "cell": {"a": 8.479}, "sites": [["Li", "16c", 0, 0, 0], ["Rh", "16d", 0.5, 0.5, 0.5], ["O", "32e", 0.2571, 0.2571, 0.2571]], "relaxed_in": "r²SCAN", "starting_structure": "a calculated one from the Materials Project"}, "ground_state": {"method": "r²SCAN", "program": "dft", "energy_above_hull_meV_per_atom": 8, "magnetic_order": "none"}, "notes_on_the_results": {"notes": ["The bands are r²SCAN's, corrected by a fit to HSE06's own levels at 34 k-points. Near the edges the fit misses a point that is left out of it by about 3 meV, on average.", "The bands have a gap of 3.38 eV, against a gap of 1.86 eV in r²SCAN with spin–orbit coupling.", "Within 0.3 eV of their top, the valence bands have maxima at X (3 valleys, shared by 2 bands), at Γ (one valley, 0.18 eV lower) and at W (6 valleys, 0.23 eV lower). Valleys with a barrier of under 15 meV between them count as one.", "The highest power factor is sought among the dopings of 10¹⁷ to 10²¹ per cm³ that give the coefficient the carriers' own sign, and leave the Fermi level within 0.5 eV of the gap. At 300, 600 and 900 K it is still rising at one of those limits.", "The remaining notes are on the crystal's structure and ground state.", "The crystal lies 8 meV per atom above another structure of this formula, a measured one (COD 1008161) in space group R-3m."]}, "run_times": {"this_property": ["r²SCAN+SOC single point with band energies, 3 runs (16 atoms, 4×4×4 k-mesh): from 8 s (bands at 11 k-points) to 16 s (bands at 44 k-points) on 16 vCPUs (Intel Xeon), summing to 35 s.", "r²SCAN+SOC single point with band energies, 2 runs (16 atoms, 4×4×4 k-mesh): 15 s (bands at 8 k-points) and 15 s (bands at 4 k-points) on 4 vCPUs (Intel Xeon).", "Gaussian-process model of a hybrid's correction to the bands, 3 runs: 1 s each on 4 vCPUs (Intel Xeon), summing to 3 s.", "HSE06+SOC single point with band energies, 2 runs (16 atoms, 3×3×3 k-mesh, light settings): 35 s (bands at 12 k-points) and 2.1 min (bands at 18 k-points) on 16 vCPUs.", "BoltzTraP2, band interpolation and Boltzmann transport (16 atoms, 18 bands, 48 irreducible k-points): 8 s on 4 vCPUs (Intel Xeon).", "BoltzTraP2, band interpolation and search for valleys (16 atoms, 18 bands, 48 irreducible k-points): 2 s on 4 vCPUs (Intel Xeon).", "Together these used 55 vCPU-minutes."]}}